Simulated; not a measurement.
{"formula": "BiAuOS", "space_group": "P2_1", "property": "Mössbauer parameters", "of": {"nucleus": "197Au"}, "method": {"name": "r²SCAN", "program": "dft", "known_error": "Those of linear gold(I) were 11 to 38% too small, and those of square-planar gold(III) up to 1.9 mm/s off, most of all where the measured one is near zero."}, "notes": ["Spin–orbit coupling is left out, which can move the gradients at and beside Bi and Au. In our tests it moved some heavy elements' by next to nothing, and Bi's in Bi₂Se₃ by over half.", "The line was fitted to shifts from −1.47 to +2.45 mm/s, so one outside that range may be further off.", "The remaining notes are on the crystal's structure and ground state.", "Without spin–orbit coupling, the gap in r²SCAN of a compound of Pb, Bi or Po can be far wider than the real one, as it is in PbTe and Bi₂Te₃.", "With spin–orbit coupling a gap in r²SCAN is usually too narrow, so it needn't be nearer the real one than the gap without."], "structure": {"cell": {"a": 5.721, "b": 5.684, "c": 10.705, "beta": 98.58}, "sites": [["Bi", "2a", -0.0035, 0, 0.1239], ["Bi", "2a", 0.4664, 0.9982, 0.8902], ["Au", "2a", 0.144, 0.4377, 0.487], ["Au", "2a", 0.4064, 0.188, 0.3117], ["O", "2a", 0.2549, 0.2487, 0.9977], ["O", "2a", 0.2603, 0.7321, 0.9916], ["S", "2a", 0.0808, 0.4593, 0.2682], ["S", "2a", 0.3071, 0.4095, 0.6967]], "relaxed_in": "r²SCAN", "starting_structure": "a calculated one from the Open Quantum Materials Database"}, "values": {"sites": {"Au1": {"isomer_shift_mm_per_s": null, "quadrupole_splitting_mm_per_s": -4.73, "Vzz_1e21_V_per_m2": -44.5, "asymmetry": 0.08, "Vzz_axis": "towards a neighbouring S"}, "Au2": {"isomer_shift_mm_per_s": null, "quadrupole_splitting_mm_per_s": -5.16, "Vzz_1e21_V_per_m2": -48.3, "asymmetry": 0.2, "Vzz_axis": "towards a neighbouring S"}}}, "ground_state": {"method": "r²SCAN", "program": "dft", "energy_above_hull_meV_per_atom": 83, "magnetic_order": "none"}, "notes_on_the_results": {"notes": ["The parameters are for atoms at rest. Velocities are for the γ ray of 77.3 keV. The splitting has the sign of eQVzz, for the ground level's tabulated quadrupole moment Q of +547 mb (Stone, IAEA, INDC(NDS)-0833, 2021). A site's number counts its element's sites in the structure's order.", "At Au1 the isomer shift comes out as +1.50 mm/s.", "At Au2 the isomer shift comes out as +2.71 mm/s.", "By Löwdin's projections in the DFT code, Au1's d orbitals hold 9.68 electrons, and dxy + dx²−y² − (dxz + dyz)/2 − dz² is +0.24, with z along the axis of Vzz; Au2's d orbitals hold 9.64 electrons, and dxy + dx²−y² − (dxz + dyz)/2 − dz² is +0.21, with z along the axis of Vzz. These counts move charge from anions to cations, so they compare only between sites with like neighbours, and to about 0.03 electron. A positive imbalance makes Vzz more positive, but uneven p orbitals, which aren't counted, often outweigh it.", "The isomer shift is against a source in Pt, from the density at the nucleus by a straight line that is fitted to the measured shifts of 12 sites. It misses those by nearly a fifth of their range, so the shift isn't given as a value."]}, "run_times": {"this_property": ["r²SCAN single point with electric field gradients (16 atoms, 120 k-points): 50 s on 4 vCPUs (Intel Xeon).", "r²SCAN single point (16 atoms, 120 k-points): 18 s on 16 vCPUs (AMD EPYC).", "Together these used 8.1 vCPU-minutes."]}}